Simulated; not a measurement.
{"formula": "HgCd7Te8", "space_group": "F-43m", "property": "effective masses", "method": {"name": "r²SCAN+rVV10 without spin–orbit coupling or phonons, as the bare bands' conductivity masses, averaged over each edge's carriers at 300 K", "program": "The DFT code and BoltzTraP2 26.3.1", "known_error": "In our tests against HSE06 with spin–orbit coupling, r²SCAN's mean masses were 8% off for the electrons of 12 semiconductors and 13% off for the holes of nine, which were mostly too light."}, "notes": ["The distance to the next band is the least at one k-point, among the states within 0.1 eV of the edge.", "Spin–orbit coupling on its heavy atoms can change the masses markedly.", "Spin–orbit coupling splits a degenerate valence top, and in our tests on nine cubic crystals made the holes' density-of-states mass 1.8 times lighter.", "The calculated cell is nearly 8 copies of a smaller one. That folds the bands, so the next band can be the same one, brought from another wavevector.", "The remaining notes are on the crystal's structure and ground state.", "Without spin–orbit coupling, a narrow gap in r²SCAN+rVV10 of a compound of Sb, Te, Hg or Tl can be too wide as well as too narrow.", "With spin–orbit coupling a gap in r²SCAN+rVV10 is usually too narrow, so it needn't be nearer the real one than the gap without."], "caution": "The crystal's structure or ground state is in some doubt; see the notes after the results.", "values": {"electron_mass_mₑ": 0.085, "electron_density_of_states_mass_mₑ": 0.079, "effective_density_of_conduction_states_at_300_K_per_cm3": 5.6e+17, "distance_to_the_next_conduction_band_eV": 0.75, "hole_mass_mₑ": 0.56, "hole_density_of_states_mass_mₑ": 1.6, "effective_density_of_valence_states_at_300_K_per_cm3": 5.2e+19, "distance_to_the_next_valence_band_eV": 0.0}, "structure": {"cell": {"a": 13.037}, "sites": [["Hg", "4a", 0, 0, 0], ["Cd", "4b", 0.5, 0.5, 0.5], ["Cd", "24g", 0.0003, 0.25, 0.25], ["Te", "16e", 0.375, 0.375, 0.375], ["Te", "16e", 0.8747, 0.8747, 0.8747]], "relaxed_in": "r²SCAN+rVV10", "starting_structure": "an ordered model of a disordered alloy, made by putting other elements into a structure from the Materials Project or the Crystallography Open Database and relaxing it with the learned potential PET-OMat"}, "ground_state": {"method": "r²SCAN+rVV10", "program": "dft", "energy_above_hull_meV_per_atom": 2, "magnetic_order": "none"}, "notes_on_the_results": {"notes": ["Three bands meet at the valence top.", "The remaining notes are on the crystal's structure and ground state.", "The ground state's band edges weren't searched for again with spin–orbit coupling, so its gap with that may be too wide."]}, "run_times": {"this_property": ["r²SCAN+rVV10 single point with band energies (16 atoms, 4×4×4 k-mesh, bands at 10 k-points): 31 s on 4 vCPUs (AMD EPYC).", "r²SCAN+rVV10 single point with band energies, 5 runs (16 atoms, 4×4×4 k-mesh): from 28 s (bands at 54 k-points) to 82 s (bands at 320 k-points) on 16 vCPUs (AMD EPYC), summing to 4.7 min.", "BoltzTraP2, band interpolation and Boltzmann transport (16 atoms, 5 bands, 299 irreducible k-points): 7 s on 4 vCPUs (AMD EPYC).", "Together these used 77 vCPU-minutes."]}}